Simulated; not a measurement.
{"subject": "rutile GeO₂ with Si on 4.17% of the Ge sites (1.5×10²¹ cm⁻³)", "series": ["Dopants on 4.17% of the Ge sites of rutile GeO₂ (1.5×10²¹ cm⁻³)", "Si on Ge in rutile GeO₂"], "host": {"name": "rutile GeO₂", "space_group": "P4_2/mnm", "conventional_vectors_ang": {"a": [4.412, 0.0, 0.0], "b": [0.0, 4.412, 0.0], "c": [0.0, 0.0, 2.87]}, "about": "Its lattice was relaxed beforehand in our DFT code, with r²SCAN.", "conduction_edge_at": "Γ", "valence_edge_at": "Γ"}, "cell": {"about": "One neutral dopant in a periodic cell with the undoped lattice, so the dopants form an ordered array, all of them substitutional, with no pairs, clusters or compensating defects. It doesn't show whether so much can be dissolved, or how much of it would be active in a real sample. In particular, one neutral dopant can't form a negative DX centre by taking another's electron.", "formula": "Ge23O48Si", "nearest_dopants_apart_ang": 8.8, "vectors_ang": [[0.0, 8.823, 0.0], [-8.823, 0.0, 0.0], [4.412, 4.412, 8.61]]}, "structure": {"method": "r²SCAN in VASP 6.6.1 (our patched build), on a k-mesh of 3×3×3, through Γ, with our own optimiser. PBEsol first relaxed 6 starts with no symmetry in a cell of 72 atoms: the dopant on its site, with its neighbours moved out or in, with a bond broken in either of two ways, and shaken. r²SCAN then relaxed the lowest few there, each with the symmetry that it nearly had, and the best once more with no symmetry and a bond stretched. A form with less symmetry is taken only if it's lower by about 0.03 eV. In r²SCAN, a dopant whose valence differs from the replaced atom's began with a moment, and unless one is given lost it, or was lower without it. A hybrid's own relaxation, which wasn't run, might trap a carrier that this leaves free.", "site": "Ge site, beside 6 O", "point_group": "mmm", "keeps_the_site's_symmetry": true, "dopant's_move_ang": 0.0, "bonds_ang": ["O 1.794", "O 1.794", "O 1.794", "O 1.794", "O 1.843", "O 1.843"], "the_replaced_atom's_bonds_ang": ["O 1.878", "O 1.878", "O 1.878", "O 1.878", "O 1.908", "O 1.908"], "atoms_near_the_dopant_ang": ["Si 0.000 0.000 0.000", "O -0.831 0.831 1.356", "O -0.831 0.831 -1.356", "O 0.831 -0.831 1.356", "O 0.831 -0.831 -1.356", "O 1.303 1.303 0.000", "O -1.303 -1.303 0.000", "Ge 0.000 0.000 -2.839", "Ge 0.000 0.000 2.839", "O -3.074 1.356 0.000", "O -1.356 3.074 0.000", "O 1.356 -3.074 0.000", "O 3.074 -1.356 0.000", "Ge 2.188 2.188 1.427", "Ge 2.188 2.188 -1.427", "Ge -2.188 -2.188 1.427", "Ge -2.188 -2.188 -1.427", "Ge -2.194 2.194 1.426", "Ge -2.194 2.194 -1.426", "Ge 2.194 -2.194 1.426", "Ge 2.194 -2.194 -1.426", "O 1.342 1.342 -2.866", "O -1.342 -1.342 2.866", "O -1.342 -1.342 -2.866", "O 1.342 1.342 2.866", "O 0.851 3.549 1.433", "O 3.549 0.851 1.433", "O 0.851 3.549 -1.433", "O 3.549 0.851 -1.433", "O -3.549 -0.851 1.433", "O -0.851 -3.549 1.433", "O -3.549 -0.851 -1.433", "O -0.851 -3.549 -1.433"]}, "lattice_strain": {"method": "r²SCAN in VASP 6.6.1 (our patched build): the doped cell's stress, less the undoped cell's and corrected for the plane waves' cutoff and the forces left on its atoms, over the host's stiffness. This is the strain that would free the cell, to first order, averaged over the dopant's orientations. It includes the free carriers' own effect. The bands below are at the undoped lattice, and the gap's further change is the undoped host's under this strain, in r²SCAN.", "known_error": "Against measured lattices, for 17 dopants in Si, Ge, diamond, GaAs, GaSb and two oxides, the median error in the strain over the dopants' density was 0.25 Å³, or 9%, with every sign right, which passed our check. In those oxides, Nb's in SrTiO₃ was 1% too large, and Sn's in In₂O₃ 37% too small. It has no layered host.", "mean_linear_strain_percent": -0.233, "by_axis_percent": {"across c": -0.203, "along c": -0.294}, "linear_strain_over_the_dopants'_density_ang3": -1.56, "gap's_further_change_eV": 0.1}, "bands": {"method": "Each method is a self-consistent run in VASP 6.6.1 (our patched build) on the structure above, with a Gaussian smearing of 0.08 eV and no spin–orbit coupling. Our own script unfolds its orbitals by projecting them on the host's Bloch states. A doped cell's band edge is where most of the weight of the host's edge state has gone, so the dopant's own states may lie in the gap beyond it. Where the dopant splits degenerate states, an edge or valley is the mean of those that fold onto one k-point of the cell. Changes are from the same cell with no dopant, and an edge's own shift is against the mean potential at the cores of the host's atoms beyond the dopant's neighbours. A share on an atom is that of the weight within all the atoms' spheres. Carriers count as free where over half of their orbital (or 35%, if that gives a whole number of them) lies on the host's few states nearest the edge, or nearly all on its nearest dozen, and the edge itself holds some. Two filled orbitals that share one such state evenly count as one. The plane waves reach 430 eV, with the PAW files Ge_d_GW, O_GW and Si_GW. The array folds host states near the conduction edge onto each other, and the dopant's self-consistent potential mixes them. The scattering potential is the root-mean-square matrix element between those that first become nearly level, about 1.54 eV from the edge and 0.73 Å⁻¹ apart, times the cell's volume. Where a second band is nearly level at the same wavevector, the mean includes the element with it too, which may be zero by symmetry. In the Born approximation the rate of scattering between them goes as its square. It isn't a mobility, and says nothing of scattering between other states. It's left out where the dopant mixes them strongly with further levels.", "known_error": "For 11 isovalent dopants in tetrahedral hosts and In₂O₃, HSE06's change of gap, with the lattice free, always had the measured sign, and a median error of 0.02 eV, or 18% (15 to 34% in the meta-GGAs). It missed our check on the differences between one host's dopants. In our tests on F in ZnO and Al in Si, a cutoff of 620 eV with finer grids moved the meta-GGAs' change of gap, Fermi level and mass by at most 1%. For Al in 54 atoms of Si, a finer k-mesh moved HSE06's by 3%, 1% and under 1%. The array's shape matters. For 147 dopants in two shapes of cell, scaled to one concentration, r²SCAN's change of gap differed by a median of 0.012 eV (28% of it), and for one in ten by over 0.04 eV, or more than its own size.", "HSE06, a screened hybrid": {"k_mesh": "2×2×2, shifted off Γ", "spin": "It was run without spin.", "outcome": "It gives no free carriers.", "undoped_gap_eV": 3.72, "gap_change_eV": -0.003, "conduction_edge": {"shift_eV": 0.029, "weight_kept_percent": 100, "on_the_dopant_percent": 1.1}, "valence_edge": {"shift_eV": 0.032, "weight_kept_percent": 99, "on_the_dopant_percent": 0.0}, "gap_between_the_cell's_filled_and_empty_bands_at_the_k_points_run_eV": 3.717, "conduction_band_at_the_level_that_one_electron_for_each_dopant_would_reach": {"slope_over_the_undoped_band's": 0.99, "with_only_the_seven_nearest_put_down_to_the_array": 0.99, "with_the_array's_own_slowing": 0.98, "weight_kept_percent": 99, "on_the_dopant_percent": 0.7, "mostly_in_its_shell": "s", "on_the_replaced_atom_when_undoped_percent": 2.4}, "scattering_potential_for_electrons_eV_ang3": 41.0}, "r²SCAN, a meta-GGA": {"k_mesh": "4×4×4, shifted off Γ", "spin": "It was run without spin.", "outcome": "It gives no free carriers.", "undoped_gap_eV": 2.453, "gap_change_eV": 0.002, "conduction_edge": {"shift_eV": 0.03, "weight_kept_percent": 99, "on_the_dopant_percent": 1.1}, "valence_edge": {"shift_eV": 0.028, "weight_kept_percent": 99, "on_the_dopant_percent": 0.0}, "gap_between_the_cell's_filled_and_empty_bands_at_the_k_points_run_eV": 2.456, "conduction_band_at_the_level_that_one_electron_for_each_dopant_would_reach": {"slope_over_the_undoped_band's": 0.99, "with_only_the_seven_nearest_put_down_to_the_array": 0.98, "with_the_array's_own_slowing": 0.98, "weight_kept_percent": 99, "on_the_dopant_percent": 0.7, "mostly_in_its_shell": "s", "on_the_replaced_atom_when_undoped_percent": 2.3}, "scattering_potential_for_electrons_eV_ang3": 39.0}, "TASK, a meta-GGA made for band gaps": {"k_mesh": "4×4×4, shifted off Γ", "spin": "It was run without spin.", "outcome": "It gives no free carriers.", "undoped_gap_eV": 3.386, "gap_change_eV": 0.003, "conduction_edge": {"shift_eV": 0.032, "weight_kept_percent": 99, "on_the_dopant_percent": 1.0}, "valence_edge": {"shift_eV": 0.029, "weight_kept_percent": 99, "on_the_dopant_percent": 0.0}, "gap_between_the_cell's_filled_and_empty_bands_at_the_k_points_run_eV": 3.389, "conduction_band_at_the_level_that_one_electron_for_each_dopant_would_reach": {"slope_over_the_undoped_band's": 0.98, "with_only_the_seven_nearest_put_down_to_the_array": 0.98, "with_the_array's_own_slowing": 0.97, "weight_kept_percent": 99, "on_the_dopant_percent": 0.6, "mostly_in_its_shell": "s", "on_the_replaced_atom_when_undoped_percent": 2.4}, "scattering_potential_for_electrons_eV_ang3": 43.0}, "LAK, a meta-GGA made for gaps and bonding": {"k_mesh": "4×4×4, shifted off Γ", "spin": "It was run without spin.", "outcome": "It gives no free carriers.", "undoped_gap_eV": 2.87, "gap_change_eV": -0.007, "conduction_edge": {"shift_eV": 0.023, "weight_kept_percent": 100, "on_the_dopant_percent": 1.2}, "valence_edge": {"shift_eV": 0.03, "weight_kept_percent": 99, "on_the_dopant_percent": 0.0}, "gap_between_the_cell's_filled_and_empty_bands_at_the_k_points_run_eV": 2.863, "conduction_band_at_the_level_that_one_electron_for_each_dopant_would_reach": {"slope_over_the_undoped_band's": 0.99, "with_only_the_seven_nearest_put_down_to_the_array": 0.99, "with_the_array's_own_slowing": 0.98, "weight_kept_percent": 99, "on_the_dopant_percent": 0.7, "mostly_in_its_shell": "s", "on_the_replaced_atom_when_undoped_percent": 2.4}, "scattering_potential_for_electrons_eV_ang3": 40.0}, "agreement": "The methods agree on the number of free carriers. At the undoped lattice the gap changes by no more than 0.01 eV in HSE06, r²SCAN, TASK and LAK."}, "run_times": ["PBEsol relaxation of a doped cell in VASP, 6 runs (72 atoms): 240 to 487 s each on 8 vCPUs (AMD EPYC, Intel Xeon).", "r²SCAN relaxation of a doped cell in VASP, 2 runs (72 atoms): 734 to 2,504 s each on 32 vCPUs (AMD EPYC).", "r²SCAN stress of the doped cell in VASP (72 atoms): 899 s on 32 vCPUs (Intel Xeon).", "r²SCAN stress of the undoped cell in VASP (72 atoms): 632 s on 32 vCPUs (Intel Xeon).", "r²SCAN bands of the doped cell in VASP (72 atoms): 915 s on 32 vCPUs (AMD EPYC).", "r²SCAN bands of the undoped cell in VASP (72 atoms): 678 s on 32 vCPUs (AMD EPYC).", "TASK bands of the doped cell in VASP (72 atoms): 664 s on 32 vCPUs (Intel Xeon).", "TASK bands of the undoped cell in VASP (72 atoms): 548 s on 32 vCPUs (AMD EPYC).", "LAK bands of the doped cell in VASP (72 atoms): 685 s on 32 vCPUs (AMD EPYC).", "LAK bands of the undoped cell in VASP (72 atoms): 404 s on 32 vCPUs (AMD EPYC).", "HSE06 bands of the doped cell in VASP (72 atoms): 4,685 s on 32 vCPUs (Intel Xeon).", "HSE06 bands of the undoped cell in VASP (72 atoms): 4,300 s on 32 vCPUs (Intel Xeon)."]}